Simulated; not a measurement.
{"formula": "Ti6IrSb", "space_group": "Pm-3", "property": "magnetic moments under pressure", "method": {"name": "r²SCAN, from cells of slightly less and more volume with the shape and atoms relaxed, at 0 K", "program": "dft", "known_error": "In our tests of r²SCAN on three strongly magnetic metals, the net moment's fall with pressure was within 12% of the measured one in two of them, but three times too small in YFe₂, and in 29 crystals whose d ln m/d ln V was 1 or more, another meta-GGA found no magnetic order in half, and typically differed by a factor of two in the rest."}, "notes": ["The values leave out spin–orbit coupling."], "caution": "The crystal's structure or ground state is in some doubt; see the notes after the results.", "values": {"log_moment_slope_with_log_volume": 15.0, "hydrostatic_bulk_modulus_GPa": 145}, "structure": {"cell": {"a": 5.097}, "sites": [["Ti", "6f", 0.2369, 0, 0.5], ["Ir", "1a", 0, 0, 0], ["Sb", "1b", 0.5, 0.5, 0.5]], "relaxed_in": "r²SCAN", "starting_structure": "a calculated one, made by putting other elements into a structure from the Materials Project or the Crystallography Open Database and relaxing it with the learned potential PET-OMat"}, "ground_state": {"method": "r²SCAN", "program": "dft", "energy_above_hull_meV_per_atom": 16, "magnetic_order": "antiferromagnetic", "kind_of_order_is_decided_in_this_method": false}, "notes_on_the_results": {"notes": ["With 2% less and more volume (steps of 0.02 in ln V), and the shape and atoms relaxed, in the same magnetic order, the pressure changes by +3.02 and −2.78 GPa, which is a bulk modulus of 145 GPa.", "The integral of the spin density's size, which is 0.10 μB per atom, changes by −31.89% when squeezed and by +28.30% when stretched, so d ln m/d ln V is 15.05.", "The remaining notes are on the crystal's structure and ground state.", "The magnetic order is undecided, since the lowest states are too close to rank with confidence. Only some starts reach its moments, and DFT often gives such a metal moments that the real one lacks, so this one's may not be real."]}, "run_times": {"this_property": ["r²SCAN relaxation in a fixed cell, 6 runs (16 atoms, 320 k-points, spin-polarised): from 58 s (2 steps) to 88 s (3 steps) on 16 vCPUs (AMD EPYC), summing to 7.6 min."]}}